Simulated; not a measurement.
{"formula": "MgGaN", "space_group": "P4/nmm", "property": "Seebeck coefficient against doping and temperature", "of": {"carriers": "holes"}, "method": {"name": "Boltzmann equation at a constant relaxation time, on r²SCAN's bands with spin–orbit coupling", "program": "The DFT code and BoltzTraP2 26.3.1", "known_error": "In our tests on six undoped semimetals at 300 K, it had the wrong sign in four, and missed the measured coefficients by 9 to 177 μV/K. In later tests with the DFT code on ScAs and WSi₂, whose bands overlap by over 1 eV, it had the right signs, and missed their small coefficients by up to 7 μV/K. Our only test on a doped crystal whose bands overlap by over 0.1 eV in r²SCAN was Cu₃SbSe₄, which is really a semiconductor, and there it missed measured coefficients by up to 340 μV/K."}, "notes": ["Each mass is that of one parabolic band with as many holes and the same conductivity or Seebeck coefficient. Those are of the holes alone, and count the undoped crystal's own among them. The Seebeck mass is null where no such band was found.", "While one sign of carrier conducts, the coefficient depends on how the relaxation time changes with energy, and not on its length. The second set of values has scattering in proportion to the density of states, which in doped crystals missed measurements by more, nearly always falling short, and sometimes had the wrong sign. Among undoped semimetals it had the measured sign in CoSi, NbP, NbAs, TaAs and ScAs, but on r²SCAN's bands not in Fe₂VAl.", "Doping only moves the Fermi level in the static crystal's bands, which is crude at 10²¹ per cm³. Phonon drag and polarons are left out, and whether the crystal can be so doped or so heated isn't calculated."], "caution": "Some of these results are doubtful; see the notes after them.", "structure": {"origin_choice": 2, "cell": {"a": 3.176, "c": 7.443}, "sites": [["Mg", "2c", 0.25, 0.25, 0.1271], ["Ga", "2c", 0.25, 0.25, 0.5909], ["N", "2c", 0.25, 0.25, 0.8401]], "relaxed_in": "r²SCAN", "starting_structure": "a guess, made by putting other elements into another crystal's structure, and relaxing or resizing it with learned potentials"}, "values": {"net_doping_per_cm3": [1e+18, 1e+19, 1e+20, 1e+21], "seebeck_coefficient_microvolt_per_K": {"300 K": [-1, -1, -1, -2], "600 K": [-4, -4, -4, -4], "900 K": [-6, -6, -6, -6]}, "seebeck_coefficient_with_scattering_by_density_of_states_microvolt_per_K": {"300 K": [-3, -3, -3, -2], "600 K": [-5, -5, -5, -5], "900 K": [-8, -8, -8, -8]}, "seebeck_coefficient_by_axis_microvolt_per_K": {"a": {"300 K": [-1, -1, -1, -2], "600 K": [-4, -4, -4, -4], "900 K": [-6, -6, -6, -6]}, "c": {"300 K": [3, 3, 3, 4], "600 K": [5, 5, 6, 8], "900 K": [7, 7, 8, 11]}}, "conductivity_over_relaxation_time_1e18_per_ohm_m_s": {"300 K": [760, 760, 760, 740], "600 K": [760, 760, 760, 730], "900 K": [760, 760, 760, 730]}, "conductivity_over_relaxation_time_by_axis_1e18_per_ohm_m_s": {"a": {"300 K": [1100, 1100, 1100, 1100], "600 K": [1100, 1100, 1100, 1100], "900 K": [1100, 1100, 1100, 1100]}, "c": {"300 K": [12, 12, 12, 12], "600 K": [12, 12, 12, 12], "900 K": [12, 12, 12, 13]}}, "undoped_seebeck_coefficient_microvolt_per_K": {"300 K": -1, "600 K": -4, "900 K": -6}, "undoped_seebeck_coefficient_with_scattering_by_density_of_states_microvolt_per_K": {"300 K": -3, "600 K": -5, "900 K": -8}, "undoped_seebeck_coefficient_by_axis_microvolt_per_K": {"a": {"300 K": -1, "600 K": -4, "900 K": -6}, "c": {"300 K": 3, "600 K": 5, "900 K": 7}}, "undoped_conductivity_over_relaxation_time_1e18_per_ohm_m_s": {"300 K": 760, "600 K": 760, "900 K": 760}, "undoped_conductivity_over_relaxation_time_by_axis_1e18_per_ohm_m_s": {"a": {"300 K": 1100, "600 K": 1100, "900 K": 1100}, "c": {"300 K": 12, "600 K": 12, "900 K": 12}}, "undoped_carriers_of_each_sign_per_cm3": {"300 K": 4.8e+21, "600 K": 4.8e+21, "900 K": 4.8e+21}, "fermi_level_below_the_valence_band_top_eV": {"300 K": [2.06, 2.06, 2.08, 2.21], "600 K": [2.06, 2.06, 2.08, 2.21], "900 K": [2.06, 2.06, 2.08, 2.21]}, "conductivity_mass_in_electron_masses": {"300 K": [0.47, 0.47, 0.47, 0.49], "600 K": [0.47, 0.47, 0.47, 0.5], "900 K": [0.47, 0.47, 0.47, 0.5]}, "seebeck_mass_in_electron_masses": {"300 K": [null, null, null, null], "600 K": [null, null, null, null], "900 K": [null, null, null, 0.15]}, "overlap_of_these_bands_eV": 3.57}, "ground_state": {"method": "r²SCAN", "program": "dft", "energy_above_hull_meV_per_atom": 70, "magnetic_order": "none"}, "notes_on_the_results": {"notes": ["The undoped crystal's own electrons and holes change the coefficient by 10 μV/K or more up to 10²¹ per cm³ at 300 K, up to 10²¹ at 600 K and up to 10²¹ at 900 K, and the second set's often at heavier doping and lower temperature too. Those values, of which some even have their sign reversed, hang on the overlap, and on giving electrons and holes the same relaxation time. r²SCAN can close a real gap.", "The bands have an overlap of 3.57 eV, against an overlap of 3.57 eV without spin–orbit coupling. A narrow gap or an overlap can change much with the method, and these results with it.", "Within 0.3 eV of their top, the valence bands have maxima at Γ (one valley).", "BoltzTraP2 interpolated the bands from 819 k-points that symmetry leaves distinct, and misses further points in and around the overlap by about 10 meV.", "If the real crystal has a gap, even HSE06 may leave it too narrow or closed, since the structure was relaxed without one, which can move the bonds that set it.", "The undoped values hang on the overlap, and the coefficient above all on the assumption that electrons and holes have the same relaxation time.", "The values without an axis are for grains of all orientations side by side. It can conduct under 5% as well along c as it does at best, so the coefficient there is of little use, and a few carriers of the other sign can set it.", "No doping that was calculated gives the coefficient the carriers' own sign, so they have no power factor."]}, "run_times": {"this_property": ["r²SCAN+SOC single point with band energies, 4 runs (6 atoms, 648 k-points): from 11 s (bands at 60 k-points) to 15 s (bands at 257 k-points) on 16 vCPUs (AMD EPYC), summing to 52 s.", "BoltzTraP2, band interpolation and Boltzmann transport (6 atoms, 9 bands, 819 irreducible k-points): 35 s on 4 vCPUs (AMD EPYC).", "BoltzTraP2, band interpolation and search for valleys (6 atoms, 9 bands, 819 irreducible k-points): 31 s on 4 vCPUs (AMD EPYC).", "Together these used 18 vCPU-minutes."]}}